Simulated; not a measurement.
{"material": "amorphous Zr₃₆Al₃₄Hf₃₀ oxide", "family": "amorphous high-κ oxides", "design": {"base": "Zr", "second": "Al", "second_percent": 34, "third": "Hf", "third_percent": 30, "fourth": null, "fourth_percent": 0, "nitrogen": 0}, "nominal_atomic_percent": {"Al": 12.01, "Hf": 10.6, "O": 64.66, "Zr": 12.72}, "method": "The learned potential PET-MAD-S 1.6 cooled 6 melts of about 100 atoms (starting temperature 3900 to 4300 K) at 86 to 260 K/ps, with its pressure corrected to DFT's, to 45% of their starting temperature, and then to 300 K in a few ps. r²SCAN+rVV10 then relaxed each glass's atoms and volume at 0 K. Springs kept the hot anions from pairing. So fast a quench leaves more disorder than a real glass has, and the composition may really crystallise or unmix. VASP then calculated the cells in r²SCAN+rVV10 at one k-point, without spin. A cell counts as relaxed if no force is over 0.15 eV/Å. A learned potential proposes how the ions follow a strain or a field, and directions in which it slides are pinned. That can leave one cell's modulus a fifth too high. The moduli are Voigt's averages, an upper bound. Neighbours are counted within 1.32 times the cation's usual distance to its three nearest anions, and their means are over the cations. The mean bond length averages each kind of bond's median. The formation energy is from the elements' crystals and molecules, whose runs had their own cutoff and k-meshes, with no correction. The electrons' responses are plain r²SCAN's. The spectrum is of independent electrons on a finer mesh, with the empty bands raised by HSE06's shift. Tauc's line is fitted where α is 30,000 to 200,000 per cm, and no gap is given where it ends well below the cells' lowest transitions. The index is at 633 nm, from ε∞ in a finite field, with that spectrum's dispersion.", "check_against_measurements": {"summary": "Against measurements on dense films and bulk glasses of oxides and oxynitrides, this method's mean error, and its root-mean-square error in a change, were: density 1% low and 5% (45 cases); Young's modulus 18% low and 21% (29 cases); index 1% high and 3% (34 cases); dielectric constant κ 3% low and 37% (76 cases); Tauc gap 13% low and 23% (31 cases, and 1 with no value). Over amorphous materials of all sorts, they were 1% high and 2% for 50 bond lengths, and 1% high and 13% for 53 coordination numbers. No formation energy or thermal conductivity was compared.", "properties": {"density": {"bar": "met", "least_change_taken_as_resolved": "12%"}, "Young's modulus": {"bar": "missed, with an error in a change of 21% (23% among films), against a bar of 11% and 64% for predicting no change", "least_change_taken_as_resolved": "26%"}, "refractive index": {"bar": "missed, with an error in a change of 4.1% among films, against a bar of 3.5% and 19% for predicting no change", "least_change_taken_as_resolved": "7%"}, "dielectric constant κ": {"bar": "missed, with an error in a change of 37% (45% among films), against a bar of 15% and 90% for predicting no change", "least_change_taken_as_resolved": "57%"}, "Tauc gap": {"bar": "missed, with an error in a change of 23%, against a bar of 9% and 39% for predicting no change", "least_change_taken_as_resolved": "26%"}, "mean bond length": {"bar": "missed, with an error in a change of 2.7% among films, against a bar of 2% and 22% for predicting no change", "least_change_taken_as_resolved": "4%"}, "mean coordination number": {"bar": "missed, with an error in a change of 13% (15% among films), against a bar of 10% and 69% for predicting no change", "least_change_taken_as_resolved": "17%"}}}, "known_limit": "In the comparison with measurements, five of nine films with much La or Zr had a calculated κ of 1.6 to 1.8 times the measured one, though two of LaLuO₃ had a third too little. So a rise in κ that comes from adding either may not be real.", "density_g_per_cm3": {"mean": 6.229, "standard_error": 0.061, "cells": 6}, "youngs_modulus_gpa": {"mean": 143.533, "standard_error": 3.982, "cells": 6}, "refractive_index": {"mean": 2.021, "standard_error": 0.007, "cells": 4}, "static_dielectric_constant": {"mean": 18.248, "standard_error": 0.719, "cells": 4}, "tauc_gap_ev": {"mean": 5.374, "standard_error": 0.024, "cells": 4}, "mean_coordination": {"mean": 5.84, "standard_error": 0.047, "cells": 6}, "mean_bond_length_angstrom": {"mean": 2.039, "standard_error": 0.003, "cells": 6}, "formation_energy_ev_per_atom": {"mean": -3.534, "standard_error": 0.006, "cells": 6}, "reuss_lower_bound_on_youngs_modulus_gpa": 128.144, "neighbours": {"Al": {"O": {"number": 4.667, "median_distance_angstrom": 1.813}}, "Hf": {"O": {"number": 6.453, "median_distance_angstrom": 2.109}}, "O": {"Al": {"number": 0.862, "median_distance_angstrom": 1.813}, "Hf": {"number": 1.059, "median_distance_angstrom": 2.109}, "Zr": {"number": 1.269, "median_distance_angstrom": 2.135}}, "Zr": {"O": {"number": 6.429, "median_distance_angstrom": 2.135}}}, "spectrum": {"note": "Near and below the gap it includes the defect states that so fast a quench leaves.", "photon_energy_ev": [4.4, 4.9, 5.4, 5.9, 6.4, 6.9, 7.4, 7.9, 8.4], "epsilon_2": [0.0, 0.0, 0.037, 0.377, 1.31, 2.542, 3.589, 4.264, 4.603]}, "notes_on_the_results": {"remarks": ["1 of the 6 melts showed Bragg peaks at first, and ended amorphous only when cooled again, faster.", "HSE06's highest filled and lowest empty levels at Γ, which may be a defect's, lie 5.18, 5.34, 5.18, 5.10 eV apart in the cells. It puts the six levels on each side of the gap 1.17 eV further apart, on average, than r²SCAN does.", "Tauc's line is fitted to the cells' mean r²SCAN spectrum of independent electrons, raised by that much, where α is 30,000 to 200,000 cm⁻¹. α first reaches 10,000 cm⁻¹ at 5.55 eV and 100,000 cm⁻¹ at 6.20 eV.", "The cells' own indices are 2.022, 2.013, 2.039, 2.011, and those cells' mean density is 6.210 g/cm³."]}, "run_times": ["melt and quench on the learned potential PET-MAD-S 1.6 (with VASP's single points, to correct its pressure), 6 runs (99 to 102 atoms): 4,374 to 6,365 s each on 4 vCPUs (Intel Xeon).", "r²SCAN+rVV10 relaxation in VASP, 6 runs (99 to 102 atoms): 339 to 1,924 s each on 16 vCPUs (AMD EPYC, Intel Xeon).", "r²SCAN response to a field in VASP, 4 runs (99 to 102 atoms): 1,409 to 1,954 s each on 16 vCPUs (AMD EPYC).", "r²SCAN+rVV10 force constants in VASP, 4 runs (99 to 102 atoms): 483 to 690 s each on 16 vCPUs (AMD EPYC, Intel Xeon).", "r²SCAN+rVV10 elastic constants in VASP, 6 runs (99 to 102 atoms): 685 to 1,039 s each on 16 vCPUs (AMD EPYC, Intel Xeon).", "HSE06 levels in VASP, 4 runs (99 to 102 atoms): 132 to 243 s each on 16 vCPUs (AMD EPYC, Intel Xeon).", "r²SCAN optical spectrum in VASP, 4 runs (99 to 102 atoms): 640 to 1,505 s each on 16 vCPUs (AMD EPYC, Intel Xeon)."]}